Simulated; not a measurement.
{"formula": "K2TiF5", "space_group": "Pnma", "property": "band gap", "method": {"name": "HSE06, without phonons or spin–orbit coupling", "program": "dft", "known_error": "In our tests on 44 magnetic insulators of 3d metals, HSE06 missed the measured gap, mostly an edge of absorption, by 0.7 eV on average, and was usually too wide."}, "notes": ["Excitations within a partly filled d shell can absorb light far below this gap.", "The remaining notes are on the crystal's structure and ground state.", "r²SCAN+U can choose the wrong magnetic order, or give one to a crystal that really has none.", "A U can give moments to a compound with one d electron that really has none, as it does the metal SrVO₃, and VO₂, whose ions really pair."], "caution": "The crystal's structure or ground state is in some doubt; see the notes after the results.", "values": {"band_gap_eV": 3.25, "gap_type": "direct", "valence_top_at": "Γ", "conduction_bottom_at": "Γ", "least_direct_gap_eV": 3.25, "sizes_of_the_largest_moments_within_atomic_spheres_μB": {"Ti": 0.7}}, "structure": {"cell": {"a": 5.969, "b": 7.561, "c": 10.755}, "sites": [["K", "4c", 0.0146, 0.25, 0.3598], ["K", "4c", 0.418, 0.25, 0.7963], ["Ti", "4a", 0, 0, 0], ["F", "4c", 0.1253, 0.25, 0.9893], ["F", "8d", 0.1239, 0.5285, 0.8283], ["F", "8d", 0.2175, 0.0668, 0.5692]], "relaxed_in": "r²SCAN+U (U = 1.4 eV on Ti)", "starting_structure": "a calculated one from the Materials Project"}, "ground_state": {"method": "r²SCAN+U", "program": "dft", "energy_above_hull_meV_per_atom": 10, "band_gap_eV": 1.97, "magnetic_order": "ferromagnetic", "kind_of_order_is_decided_in_this_method": false}, "notes_on_the_results": {"notes": ["Both edges belong to the majority spin.", "The remaining notes are on the crystal's structure and ground state.", "The magnetic order is undecided, since the lowest states are too close to rank with confidence."]}, "run_times": {"this_property": ["HSE06 single point with band energies (32 atoms, 18 k-points, bands at 6 k-points, spin-polarised): 1.7 min on 16 vCPUs (AMD EPYC)."]}}